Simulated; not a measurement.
{"formula": "CuAg2", "space_group": "P4/nmm", "property": "Bader charges", "method": {"name": "r²SCAN, with Bader's analysis of the density", "program": "our DFT code", "known_error": "In our tests on over 100 crystals, our DFT code's and VASP's mean charges of an element differed by 0.01 e in the median, and by about 0.3 e at most, in perchlorates, where our DFT code's match a calculation with all the electrons."}, "notes": ["A Bader charge is not an oxidation state: in a salt it's usually smaller, and in an alloy it also counts how the atoms share the space.", "Our own script averages the atoms' charges, and gives any maximum of the density on a bond between two like atoms of a non-metal or metalloid to those atoms.", "Electrons between the atoms, as in an electride, count as an atom's unless the density has a maximum there."], "caution": "The crystal's structure or ground state is in some doubt; see the notes after the results.", "values": {"mean_charges_e": {"Cu": 0.05, "Ag": -0.03}, "mean_basin_volumes_Å3": {"Cu": 12.2, "Ag": 16.9}}, "structure": {"origin_choice": 2, "cell": {"a": 2.857, "c": 11.283}, "sites": [["Cu", "2c", 0.25, 0.25, 0.0624], ["Ag", "2c", 0.25, 0.25, 0.407], ["Ag", "2c", 0.25, 0.25, 0.7795]], "relaxed_in": "r²SCAN", "starting_structure": "a calculated one from the Open Quantum Materials Database"}, "ground_state": {"method": "r²SCAN", "program": "our DFT code", "energy_above_hull_meV_per_atom": 53, "magnetic_order": "none"}, "notes_on_the_results": {"notes": ["The remaining notes are on the crystal's structure and ground state.", "Another structure of this formula, one from OQMD in space group I4/mmm, lies 11 meV per atom below the crystal."]}, "run_times": {"this_property": ["Our DFT code, r²SCAN single point with Bader charges (6 atoms, 972 k-points): 22 s on 4 vCPUs (AMD EPYC)."]}}